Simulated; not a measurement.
{"formula": "HfTiN2", "space_group": "I4_1/amd", "property": "relaxed structure and formation energy", "method": {"name": "r²SCAN", "program": "dft", "known_error": "On compounds other than oxides and halides in our tests, it missed measured formation enthalpies by 0.06 eV per atom and volumes by 1.6% on average. Its competing phases and elements may have used any of our builds. Put on one zero, their energies agreed within 0.13 meV per atom in nine of ten, but about one magnetic run in fifty ended in another state."}, "notes": ["A learned potential took the relaxation's first steps, and DFT finished it. No distortion of lower symmetry was looked for, except any that an order of spins or orbitals brings, so the crystal may be unstable against one.", "The values with spin–orbit coupling rest on a further run, with no atom moved. All the others leave it out.", "The hull is built from a list of measured and predicted phases of these elements, in the same method. Most of those were relaxed by a learned potential and then loosely by DFT, which in a few left the potential's cell as it was.", "In our tests the cohesive energies of 22 transition metals missed by 0.4 eV per atom on average, and a compound carries its elements' errors in proportion.", "The states at the Fermi level are averaged over about 0.1 eV.", "The formation energy is relative to hcp Hf, ω-Ti (lower in r²SCAN than its usual form) and N₂ molecules."], "structure": {"origin_choice": 2, "cell": {"a": 4.407, "c": 8.779}, "sites": [["Hf", "4a", 0, 0.75, 0.125], ["Ti", "4b", 0, 0.25, 0.375], ["N", "8e", 0, 0.25, 0.1267]], "relaxed_in": "r²SCAN", "before_relaxation": {"source": "a calculated one from the Alexandria database", "space_group": "I4_1/amd", "origin_choice": 2, "cell": {"a": 4.416, "c": 8.836}, "sites": [["Hf", "4a", 0, 0.75, 0.125], ["Ti", "4b", 0, 0.25, 0.375], ["N", "8e", 0, 0.25, 0.1262]]}}, "values": {"formation_energy_eV_per_atom": -1.891, "energy_above_hull_meV_per_atom": 39, "cohesive_energy_eV_per_atom": 7.05, "band_gap_eV": 0.0, "states_at_fermi_level_per_eV_per_atom": 0.38, "unenhanced_sommerfeld_coefficient_mJ_per_K2_per_mol_of_atoms": 0.9, "density_g_per_cm3": 9.91, "volume_Å3_per_atom": 10.66, "magnetic_order": "none", "formation_energy_with_spin_orbit_eV_per_atom": -1.889, "band_gap_with_spin_orbit_eV": 0.0, "states_at_fermi_level_with_spin_orbit_per_eV_per_atom": 0.38, "dimensions_of_bonding": 3, "is_polar": false, "nearest_neighbours_Å": {"Ti–N": 2.18, "Hf–N": 2.2}, "neighbours": {"Hf": "6 N (4 at 2.20 and 2 at 2.21 Å), 4 Hf at 3.11 Å and 8 Ti (4 at 3.11 and 4 at 3.12 Å) [HfN₆ octahedron]", "Ti": "6 N (2 at 2.18 and 4 at 2.20 Å), 8 Hf (4 at 3.11 and 4 at 3.12 Å) and 4 Ti at 3.11 Å [TiN₆ octahedron]", "N": "3 Ti (1 at 2.18 and 2 at 2.20 Å) and 3 Hf (2 at 2.20 and 1 at 2.21 Å)"}, "lowest_mixture_of_other_formulas": [{"formula": "HfN", "space_group": "P6_3/mmc", "share_of_atoms": 0.5, "formation_energy_eV_per_atom": -1.918, "structure_is_from": "OQMD"}, {"formula": "TiN", "space_group": "Fm-3m", "share_of_atoms": 0.5, "formation_energy_eV_per_atom": -1.943, "structure_is_from": "the Materials Project"}], "energy_above_that_mixture_meV_per_atom": 39}, "notes_on_the_results": {"notes": ["Through its 6 N, Hf shares edges with 4 Hf and 8 Ti, and corners with 4 Hf (Hf–N–Hf 179°) and 2 Ti. Through its 6 N, Ti shares edges with 8 Hf and 4 Ti, and corners with 2 Hf and 4 Ti (Ti–N–Ti 179°).", "The HfN in the mixture lies 39 meV per atom below a measured form, which is in space group Fm-3m (COD 1539063).", "Another structure of this formula, one from the Materials Project in space group R-3m, lies 1 meV per atom above the crystal, which counts as a tie, and has nearly the same volume.", "The relaxed crystal is itself among the listed phases, one from Alexandria.", "No lower state came from starting with parallel or opposed spins. The first, coarse run had moments, which died in the relaxation."]}, "run_times": {"relaxation_and_ground_state": ["The learned potential PET-MAD, first guess at the structure, which DFT may not use (8 atoms): 13 s on 4 vCPUs (AMD EPYC).", "r²SCAN single point, 10 runs (8 atoms): from 6 s (392 k-points, light settings) to 15 s (400 k-points, spin-polarised, light settings) on 4 vCPUs (AMD EPYC), summing to 94 s.", "r²SCAN single point, 4 runs (16 atoms, spin-polarised, light settings): from 9 s (256 k-points) to 17 s (196 k-points) on 16 vCPUs (AMD EPYC), summing to 52 s.", "r²SCAN relaxation, 3 runs (8 atoms, 4 steps): from 6 s (1,024 k-points) to 8 s (432 k-points, spin-polarised) on 16 vCPUs (AMD EPYC), summing to 21 s.", "r²SCAN single point with band energies (8 atoms, 600 k-points, bands at 307 k-points): 4 s on 16 vCPUs (AMD EPYC).", "r²SCAN single point with density of states (8 atoms, 245 k-points, 1,960-point k-mesh for the density of states): 10 s on 4 vCPUs (AMD EPYC).", "r²SCAN+SOC single point with density of states (8 atoms, 245 k-points, 1,960-point k-mesh for the density of states): 12 s on 16 vCPUs (AMD EPYC).", "Together these used 32 vCPU-minutes."]}}